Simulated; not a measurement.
{"formula": "CaCTeO5", "space_group": "Pbca", "property": "pair of antisites", "of": {"defect": "Ca and Te on each other's sites", "charge": 0}, "method": {"name": "r²SCAN supercell, relaxed in a fixed cell", "program": "dft", "known_error": "It wasn't checked against measurement; in our tests larger cells changed it by up to 0.52 eV, and may change it by more where the two atoms aren't neighbours or leave their sites."}, "notes": ["Two nearby atoms of unlike elements, from among Ca and Te, were exchanged in a supercell of 128 atoms that repeats every 12.7 Å, and all atoms were relaxed in the fixed cell.", "Only the neutral defect was calculated, though in a crystal with a gap a charged one may cost less.", "The values leave out spin–orbit coupling.", "The remaining notes are on the crystal's structure and ground state.", "The gap in r²SCAN is typically 20 to 30% too narrow, by our tests."], "structure": {"cell": {"a": 6.94, "b": 11.176, "c": 10.588}, "sites": [["Ca", "8c", 0.0189, 0.1721, 0.01], ["C", "8c", 0.2353, 0.2385, 0.2439], ["Te", "8c", 0.0922, 0.5154, 0.8665], ["O", "8c", 0.0213, 0.6086, 0.0263], ["O", "8c", 0.1426, 0.1391, 0.2252], ["O", "8c", 0.1572, 0.5031, 0.4194], ["O", "8c", 0.2199, 0.7301, 0.8574], ["O", "8c", 0.2272, 0.6961, 0.6492]], "relaxed_in": "r²SCAN", "starting_structure": "a measured one from the Crystallography Open Database"}, "values": {"energy_to_exchange_two_nearby_atoms_eV": 2.06}, "ground_state": {"method": "r²SCAN", "program": "dft", "energy_above_hull_meV_per_atom": 0, "magnetic_order": "none"}, "notes_on_the_results": {"notes": ["The cheapest pair is Ca–Te (3.86 Å), whose exchange takes 2.06 eV.", "The mean distance to the atoms that were nearest to each site goes from 2.44 to 2.40 Å with Te on Ca's site (7 O, which end at 1.82 to 3.00 Å) and from 1.95 to 2.35 Å with Ca on Te's site (3 O). Those atoms are each site's nearest before the swap, and needn't be so afterwards. The distances that shorten by 0.4 Å or more, to under 3.6 Å, are 1 O–Te from 2.37 to 1.82 Å, 2 Ca–O from 3.22 to 2.71 Å, 1 Ca–O from 3.49 to 2.83 Å, 1 C–Ca from 3.75 to 3.32 Å and 1 O–O from 3.61 to 3.21 Å.", "The crystal's gap in r²SCAN is 4.48 eV, and the swap leaves 2.0 electrons in it, about 0.6 eV above the valence band, and 2.0 empty states in it, about 3.9 eV above the valence band. Further empty levels lie down to about 0.2 eV under the conduction band, and further filled levels lie up to about 0.3 eV above the valence band.", "A learned potential (PET-OMat) gave DFT its first guesses, and found no other low minimum by pushing the atoms around this pair, leaving aside any in which it goes back. Also relaxed: Ca–Te (3.56 Å), 0.26 eV higher. A further pair was relaxed only with that potential, which puts Ca–Te (3.81 Å) higher, though it can misrank them."]}, "run_times": {"this_property": ["The learned potential PET-OMat, relaxations of a supercell with an antisite pair (128 atoms, 3 defect positions): 4.5 min on 16 vCPUs (AMD EPYC).", "r²SCAN relaxation in a fixed cell, 3 runs (128 atoms, 4 k-points): from 52 s (8 steps) to 71 s (9 steps) on 16 vCPUs (AMD EPYC), summing to 3.0 min.", "r²SCAN single point, 6 runs: from 21 s (64 atoms, 32 k-points) to 91 s (128 atoms, 16 k-points) on 16 vCPUs (AMD EPYC), summing to 5.7 min.", "r²SCAN single point (64 atoms, 8 k-points): 22 s on 4 vCPUs (AMD EPYC).", "Together these used 3.5 vCPU-hours.", "Its runs, timed or not, include those on the perfect crystal."]}}